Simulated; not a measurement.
{"formula": "La3Al4Ge2", "space_group": "C2/m", "property": "relaxed structure and formation energy", "method": {"name": "r²SCAN", "program": "dft", "known_error": "On alloys and other crystals with few anions or none in our tests, it missed measured formation enthalpies by 0.05 eV per atom and volumes by 1.5% on average. Its competing phases and elements may have used any of our builds. Put on one zero, their energies agreed within 0.13 meV per atom in nine of ten, but about one magnetic run in fifty ended in another state."}, "notes": ["A learned potential took the relaxation's first steps, and DFT finished it. No distortion of lower symmetry was looked for, except any that an order of spins or orbitals brings, so the crystal may be unstable against one.", "The hull is built from a list of measured and predicted phases of these elements, in the same method. Most of those were relaxed by a learned potential and then loosely by DFT, which in a few left the potential's cell as it was.", "The states at the Fermi level are averaged over about 0.1 eV.", "A label such as La1 counts that element's sites, in the structure's order.", "The formation energy is relative to double hcp La, fcc Al and diamond Ge.", "Our list of phases has no other structure of this formula, so none was compared."], "structure": {"cell": {"a": 11.689, "b": 4.332, "c": 8.749, "beta": 99.17}, "sites": [["La", "2a", 0, 0, 0], ["La", "4i", 0.3326, 0, 0.3348], ["Al", "4i", 0.0501, 0, 0.3829], ["Al", "4i", 0.274, 0, 0.94], ["Ge", "4i", 0.3868, 0, 0.7205]], "relaxed_in": "r²SCAN", "before_relaxation": {"source": "a calculated one from the Alexandria database", "space_group": "C2/m", "cell": {"a": 11.642, "b": 4.348, "c": 8.753, "beta": 100.09}, "sites": [["La", "2a", 0, 0, 0], ["La", "4i", 0.3323, 0, 0.3351], ["Al", "4i", 0.0497, 0, 0.383], ["Al", "4i", 0.2729, 0, 0.9393], ["Ge", "4i", 0.3875, 0, 0.7215]]}}, "values": {"formation_energy_eV_per_atom": -0.709, "energy_above_hull_meV_per_atom": 7, "cohesive_energy_eV_per_atom": 4.48, "band_gap_eV": 0.0, "states_at_fermi_level_per_eV_per_atom": 0.33, "unenhanced_sommerfeld_coefficient_mJ_per_K2_per_mol_of_atoms": 0.79, "density_g_per_cm3": 5.09, "volume_Å3_per_atom": 24.3, "magnetic_order": "none", "dimensions_of_bonding": 3, "is_polar": false, "nearest_neighbours_Å": {"Al–Ge": 2.5, "La–Al": 3.31}, "neighbours": {"La1": "8 Al (2 at 3.31, 2 at 3.33 and 4 at 3.39 Å) and 4 Ge at 3.38 Å", "La2": "8 Al at 3.32 to 3.41 Å and 4 Ge (3 at 3.33 and 1 at 3.39 Å)", "Al1": "2 Ge at 2.50 Å, 1 Al at 2.52 Å and 6 La at 3.31 to 3.40 Å", "Al2": "1 Ge at 2.50 Å, 2 Al at 2.51 Å and 6 La (3 at 3.33, 2 at 3.39 and 1 at 3.41 Å)", "Ge": "3 Al at 2.50 Å and 6 La (3 at 3.33, 2 at 3.38 and 1 at 3.39 Å)"}, "lowest_mixture_of_other_formulas": [{"formula": "LaAlGe", "space_group": "I4_1md", "share_of_atoms": 0.667, "formation_energy_eV_per_atom": -0.803, "structure_is_from": "the Materials Project"}, {"formula": "LaAl2", "space_group": "Fd-3m", "share_of_atoms": 0.333, "formation_energy_eV_per_atom": -0.541, "structure_is_from": "the Materials Project"}], "energy_above_that_mixture_meV_per_atom": 7}, "notes_on_the_results": {"notes": ["The relaxed crystal is itself among the listed phases, one from Alexandria.", "No lower state came from starting with parallel spins."]}, "run_times": {"relaxation_and_ground_state": ["The learned potential PET-MAD, first guess at the structure, which DFT may not use (9 atoms): 16 s on 4 vCPUs (AMD EPYC).", "r²SCAN single point, 2 runs (9 atoms): 14 s (162 k-points, light settings) and 15 s (48 k-points, spin-polarised) on 4 vCPUs (AMD EPYC).", "r²SCAN single point, 3 runs (9 atoms): from 8 s (162 k-points, spin-polarised, light settings) to 11 s (450 k-points) on 16 vCPUs (AMD EPYC), summing to 28 s.", "r²SCAN relaxation (9 atoms, 200 k-points, 5 steps): 12 s on 16 vCPUs (AMD EPYC).", "r²SCAN single point with band energies (9 atoms, 200 k-points, bands at 315 k-points): 15 s on 16 vCPUs (AMD EPYC).", "Together these used 18 vCPU-minutes."]}}